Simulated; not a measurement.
{"formula": "CuZnGe2O6", "space_group": "C2/c", "property": "refractive index and optical absorption", "method": {"name": "r²SCAN by independent particles, moved to HSE06's gap, without excitons, local fields, phonons or spin–orbit coupling", "program": "dft", "known_error": "We have no test on magnets, and in our tests on 54 other crystals with direct gaps over 1.2 eV, it missed the refractive index measured below the gap by 3% on average."}, "notes": ["The onsets share the error of HSE06's gap. In our tests on nine magnetic oxides of copper, HSE06's gap was always wider than the measured one, by 1.4 eV on average.", "Coordinates of k are in the reciprocal axes of the conventional cell.", "The remaining notes are on the crystal's structure and ground state.", "r²SCAN can choose the wrong magnetic order, or give one to a crystal that really has none."], "caution": "Some of these results are doubtful; see the notes after them.", "values": {"refractive_index_at_long_wavelengths": 1.84, "electronic_permittivity": 3.37, "refractive_index_at_589_nm": 1.86, "refractive_index_at_589_nm_by_polarisation": {"along b": 1.85, "at 25° from a": 1.85, "at 39° from c": 1.9}, "birefringence_at_long_wavelengths": 0.05, "birefringence_at_589_nm": 0.053, "abbe_number": 41, "onset_of_direct_absorption_at_1_per_μm_eV": 3.94, "onset_above_band_gap_eV": 0.27, "onset_of_direct_absorption_at_10_per_μm_eV": 4.6, "direct_absorption_at_589_nm_per_μm": 0, "efficiency_of_an_ideal_solar_cell_0.5_μm_thick_by_direct_absorption_percent": 0.0}, "structure": {"cell": {"a": 9.796, "b": 9.076, "c": 5.167, "beta": 104.24}, "sites": [["Cu", "4e", 0, 0.267, 0.25], ["Zn", "4e", 0, 0.9072, 0.25], ["Ge", "8f", 0.199, 0.4073, 0.7714], ["O", "8f", 0.1173, 0.0897, 0.1347], ["O", "8f", 0.1156, 0.2543, 0.6049], ["O", "8f", 0.14, 0.434, 1.0692]], "relaxed_in": "r²SCAN", "starting_structure": "a calculated one from the Alexandria database"}, "ground_state": {"method": "r²SCAN", "program": "dft", "energy_above_hull_meV_per_atom": 54, "magnetic_order": "antiferromagnetic"}, "notes_on_the_results": {"notes": ["Every transition is moved up by 2.64 eV, which makes the least direct gap 3.92 eV, as in HSE06. The band gap in HSE06 is 3.67 eV, and without phonons nothing is absorbed between the two.", "The transition across r²SCAN's least direct gap, at a point near k = (0.4, 0, 0.33), is forbidden or nearly so: its Kane energy 2|p|²/m is under 0.01 eV. No transition at that point up to 3.0 eV higher has a mean Kane energy of 1 eV.", "Some polarisation reaches 1 per μm at 3.93 eV, and at 4.02 eV all of them do, a spread of 0.09 eV. The first polarisation lies along b and the last at 25° from c, 90° apart.", "Up to 11 eV, the mean ε₂, smoothed by 0.1 eV, has peaks of 0.78 at 4.7 eV and 2.1 at 7.7 eV.", "The shift exceeds the gap that it corrects, so the strength of the absorption near the edge is uncertain. Where that absorption is strong, the index is uncertain too, even at long wavelengths. In a magnet one shift for all transitions is crude, and those within an ion's own shell, which colour many such crystals, are missing.", "The remaining notes are on the crystal's structure and ground state.", "Without a U, the gap in r²SCAN of a compound with moments on an open d shell can be several times too narrow."]}, "run_times": {"this_property": ["HSE06 single point with band energies (20 atoms, 36 k-points, bands at 7 k-points, spin-polarised): 85 s on 16 vCPUs (AMD EPYC).", "r²SCAN single point with independent-particle optics (20 atoms, 180 k-points, 45-point k-mesh for the optics, 148 bands, k·p interpolation between the k-points, spin-polarised): 79 s on 16 vCPUs (AMD EPYC).", "r²SCAN single point with independent-particle optics (20 atoms, 180 k-points, 1 k-point for the optics, 25 empty bands, spin-polarised): 68 s on 16 vCPUs (AMD EPYC).", "Together these used 62 vCPU-minutes."]}}